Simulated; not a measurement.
{"formula": "RbZnUTe3", "space_group": "P2_1/m", "property": "magnetic ground state among collinear orders", "method": {"name": "r²SCAN+rVV10", "program": "dft", "known_error": "On compounds of Ce, Yb and the actinides in our tests, it told rightly whether a magnet has a net moment or is an antiferromagnet in 29 of 41, and gave moments to 30 of 43 that have no magnetic order. Its competing phases and elements may have used any of our builds. Put on one zero, their energies agreed within 0.13 meV per atom in nine of ten, but about one magnetic run in fifty ended in another state."}, "notes": ["The moments are spins alone, and a site's is that within a sphere whose radius is about 0.4 of its atom's shortest bond.", "A label such as Te2 counts that element's sites, in the structure's order.", "The values with spin–orbit coupling rest on a further run, with no atom moved and the spins started along c. All the others leave it out. A small change in an actinide's spin doesn't show that the coupling matters little.", "A partly filled 5f shell has several states in r²SCAN, and a calculation can end in one that is up to 0.1 eV per atom above the lowest, with another gap and another ranking of the magnetic orders.", "The moments on uranium are the spins alone, without the orbital moment, which opposes the spin and is usually as large or larger. The real moments on uranium, and their order, may be quite different, or they may vanish.", "With spin–orbit coupling a gap in r²SCAN+rVV10 is usually too narrow, so it needn't be nearer the real one than the gap without."], "caution": "Some of these results are doubtful; see the notes after them.", "values": {"magnetic_order": "ferromagnetic", "kind_of_order_is_decided_in_this_method": true, "net_moment_μB_per_formula_unit": 3.0, "magnetisation_T": 0.16, "site_moments_μB": {"U": 2.76, "Te2": -0.05}, "with_spin_orbit": {"sizes_of_spin_moments_μB": {"U": 2.61}, "net_spin_moment_μB_per_formula_unit": 2.88}, "without_it_on_the_same_k_points": {"sizes_of_spin_moments_μB": {"U": 2.76}, "net_spin_moment_μB_per_formula_unit": 3.0}, "list_of_orders": [{"order": "parallel spins", "energy_meV_per_magnetic_atom": 0}, {"order": "spins opposed in half of the U–U pairs at 4.38 Å, half at 8.19 Å and half at 8.56 Å", "energy_meV_per_magnetic_atom": 0.1}, {"order": "spins opposed in none of the U–U pairs at 4.38 Å, all at 8.19 Å and none at 8.56 Å", "energy_meV_per_magnetic_atom": 0.1}, {"order": "spins opposed in none of the U–U pairs at 4.38 Å, none at 8.19 Å and all at 8.56 Å", "energy_meV_per_magnetic_atom": 2.0}, {"order": "spins opposed in all of the U–U pairs at 4.38 Å, all at 8.19 Å and none at 8.56 Å", "energy_meV_per_magnetic_atom": 3.3}]}, "structure": {"cell": {"a": 9.925, "b": 4.443, "c": 10.439, "beta": 107.97}, "sites": [["Rb", "2e", 0.2095, 0.25, 0.2473], ["Zn", "2e", 0.0835, 0.25, 0.6131], ["U", "2e", 0.6737, 0.25, 0.1402], ["Te", "2e", 0.1011, 0.25, 0.8677], ["Te", "2e", 0.5363, 0.25, 0.8265], ["Te", "2e", 0.8034, 0.25, 0.4664]], "relaxed_in": "r²SCAN+rVV10", "starting_structure": "a calculated one from the Alexandria database"}, "ground_state": {"method": "r²SCAN+rVV10", "program": "dft", "energy_above_hull_meV_per_atom": 36}, "notes_on_the_results": {"notes": ["By their coarse meshes of k-points, the list's energies can be several meV off.", "This is the lowest state found from ten collinear starts. The list's distances and energies, per U, are from rougher runs with fewer k-points, on the structure relaxed from parallel spins. With the two compared states relaxed and with the full k-points, the best other state lies 1.2 meV per U higher. The gap depends on the magnetic order: on the k-points of the final runs in r²SCAN+rVV10, an order with opposed spins at +1.2 meV per U has a gap about 0.3 eV wider than the given order's. The list leaves out further states, from +2.7 up.", "In r²SCAN+rVV10, a gap as narrow as this crystal's is often half the real one, or less."]}}